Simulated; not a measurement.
{"formula": "Y3SbO7", "space_group": "Cmcm", "property": "lattice thermal conductivity", "of": {"temperature_K": 300}, "method": {"name": "the phonons' Boltzmann equation with three-phonon, four-phonon and isotope scattering, and wave-like tunnelling between branches, on forces from r²SCAN", "program": "The DFT code, phono3py 4.13 and FourPhonon 1.3, with our own scripts for the force constants", "known_error": "In our tests near 300 K, some in PBEsol, crystals that were too anharmonic for this method or had imaginary modes came out at 0.3 to 4 times the measured value."}, "notes": ["The crystal is taken as perfectly ordered, and any mixing of its elements on one kind of site, as in a solid solution, would usually lower the conductivity, and greatly if their masses differ widely.", "An element's sites are numbered in the order in which the structure lists them.", "Wavevectors q are in the reciprocal axes of the conventional cell. After ≡ comes the shortest equivalent one.", "The values leave out spin–orbit coupling.", "The remaining notes are on the crystal's structure and ground state.", "The gap in r²SCAN is typically 20 to 30% too narrow, by our tests."], "caution": "Some of these results are doubtful; see the notes after them.", "structure": {"cell": {"a": 7.422, "b": 10.495, "c": 7.462}, "sites": [["Y", "4a", 0, 0, 0], ["Y", "8g", 0.2343, 0.2656, 0.25], ["Sb", "4b", 0, 0.5, 0], ["O", "4c", 0, 0.1376, 0.25], ["O", "4c", 0, 0.4322, 0.25], ["O", "4c", 0, 0.8703, 0.25], ["O", "16h", 0.1959, 0.3755, 0.5299]], "relaxed_in": "r²SCAN", "starting_structure": "a calculated one from the Materials Project"}, "values": {"conductivity_W_per_m_K": null}, "ground_state": {"method": "r²SCAN", "program": "dft", "energy_above_hull_meV_per_atom": 0, "magnetic_order": "none"}, "notes_on_the_results": {"notes": ["The conductivity isn't settled, since at 300 K the calculated widths of its phonons are on average 8.5% of their frequencies, and we trust this perturbation theory only up to 8%. Without four-phonon scattering, whose calculated rates are unsure once they are so high, the mean width would be 5.3%. The fitted force constants give no imaginary phonon.", "The solution itself came to 2.50 W/(m K), as a mean over directions. That and the figures below may be far off, and count as no values. In our tests, crystals that were too anharmonic mostly came out at 0.4 to 0.9 times their measured conductivities, but CuI at 4 times. The force constants were fitted to the forces in 64 randomly displaced supercells, with Born charges found by perturbation theory with r²SCAN.", "By direction, the solution came to 2.11 W/(m K) along a, 1.99 along b and 3.41 along c.", "The heat capacity is 2.44 MJ/(m³ K). In displacements as large as classical thermal motion's, the cubic forces are 13% of the harmonic ones. The strongest bonds set that figure, which says little of a loosely held atom. Over all the modes, most of which carry little heat, the phonons' widths are on average 8.5% of their frequencies, and would be 5.3% without four-phonon scattering. Four-phonon collisions make 17% of the scattering of those that carry the heat.", "Half of the heat is carried by phonons below 80 cm⁻¹, and nine tenths below 350, in a spectrum that reaches 797. Half is carried by free paths of over 19 nm, in modes that hold 0.26% of the heat capacity. Half is carried by phonons that are faster than 3.8 km/s, and half by those that live longer than 4.4 ps. These medians follow whichever modes still carry the heat, so more scattering can raise them.", "By frequency, in steps of 100 cm⁻¹ from zero, the shares of the heat are 64, 15, 8, 5, 3 and 1%, with 4% above 600. By branch, counted from the lowest at each wavevector, the first 6 carry 7, 25, 5, 1, 27 and 1%, and the other 60 together 34%.", "These are the 8 modes with the largest shares of the heat on this mesh of 250 wavevectors, each with its number of equivalent wavevectors, its frequency, speed and lifetime, and their joint share: branch 5 at q = (0, 0, 1/5), ×2, 65 cm⁻¹, 7.1 km/s, 19 ps, 11.6%; branch 5 at q = (0, 1/5, 1/5), ×4, 80 cm⁻¹, 7.0 km/s, 7.8 ps, 7.5%; branch 2 at q = (1/5, 1/5, 0), ×4, 45 cm⁻¹, 3.8 km/s, 26 ps, 7.3%; branch 2 at q = (1/5, 0, 0), ×2, 37 cm⁻¹, 3.9 km/s, 34 ps, 6.5%; branch 2 at q = (0, 0, 1/5), ×2, 38 cm⁻¹, 4.2 km/s, 22 ps, 4.8%; branch 2 at q = (0, 1/5, 0), ×2, 27 cm⁻¹, 4.2 km/s, 23 ps, 3.1%; branch 5 at q = (1/5, 0, 1/5), ×4, 89 cm⁻¹, 6.2 km/s, 3.4 ps, 2.6%; branch 5 at q = (1/5, 1/5, 1/5), ×8, 98 cm⁻¹, 5.8 km/s, 1.7 ps, 2.0%. The modes nearest Γ also stand for the longer waves that the mesh misses, so their shares, and those of the lowest frequencies, depend on the mesh. The four-phonon rates are sampled at random, so the lifetime and share of a mode that is scattered mostly that way can be far off.", "It would be 48% higher without four-phonon scattering, the same with one isotope of each element, and the same by relaxation times. The rise without four-phonon scattering is more than those collisions' share suggests, partly since it rests on modes with little other scattering, which are sampled coarsely. Tunnelling between modes gives 25% of it, or 0.62 W/(m K), which is left out of the shares of the heat above. Our own correction for the longest sound waves, which phono3py's mesh samples poorly, gives 16% of the conductivity. In grains of 100 nm, whose walls scatter every phonon, it is 1.96 W/(m K), or 78% as much. Of the heat in those grains, tunnelling aside, half is carried below 100 cm⁻¹ and nine tenths below 420, and the lowest three branches carry 30%. With the bulk crystal's tunnelling, the conductivity within such a grain is 1.65 W/(m K) along a, 1.67 along b and 2.57 along c. Tunnelling isn't calculated again for the mean values without four-phonon scattering, with one isotope of each element and in grains, but is held at 0.62 W/(m K).", "By the fitted force constants, the lowest optical mode at Γ is 51 cm⁻¹, moving the atoms mostly along a, with 91% of its kinetic energy on Y (83% on Y1); and the lowest mode of the waves that double the cell, at the zone-boundary point q = (1, 0, 0) ≡ (0, 1, 0), is 46 cm⁻¹, moving the atoms mostly along a, with 91% of its kinetic energy on Y (87% on Y1).", "At 300 K its phonons are strongly damped. Heat then also shifts their frequencies, which is left out, and can change the value by a third or more.", "A separate calculation of its harmonic spectrum, by frozen waves, found no imaginary mode at its own wavevectors.", "The remaining notes are on the crystal's structure and ground state.", "Learned potentials relaxed some other structures of this formula and put them higher, and DFT didn't calculate them, so one may still be lower."]}, "run_times": {"this_property": ["Drawing of randomly displaced supercells: 2 s on 4 vCPUs (AMD EPYC).", "r²SCAN single point, 26 runs: from 9 s (110 atoms, 4 k-points) to 37 s (88 atoms, 2×2×2 k-mesh) on 16 vCPUs, summing to 7.3 min.", "r²SCAN single point, 40 runs: from 11 s (66 atoms, 4 k-points) to 2.8 min (110 atoms, 4 k-points) on 4 vCPUs, summing to 25 min.", "r²SCAN single point, 2 runs (110 atoms, 2×2×2 k-mesh): 3 s each on one H100 GPU.", "r²SCAN DFPT permittivity and Born charges with their ground state (22 atoms, 36 k-points, further k-points of its own for the field's response): 16 s on 16 vCPUs (Intel Xeon).", "phono3py and FourPhonon, phonon Boltzmann transport with three-phonon scattering and randomly sampled four-phonon processes, after a fit of force constants to given forces (22 atoms, 250 three-phonon q-points): 4.8 min on 16 vCPUs (AMD EPYC).", "Together these used 5.0 vCPU-hours and 6 s of an H100."]}}